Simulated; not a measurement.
{"formula": "Pt2RhS6", "space_group": "C2/m", "property": "one free layer's structure and bands, and the energy to peel it off the crystal", "method": {"name": "r²SCAN+rVV10", "program": "dft", "known_error": "Layers with moments or a Hubbard U are all but untested against measurement, and in our tests of r²SCAN+rVV10 on others its exfoliation energies lay within the wide scatter of measurements for three crystals and 35% under the one measurement for a fourth, and of gapless layers only graphene has been compared, whose work function it put 0.3 eV too low."}, "notes": ["The layer's values leave out spin–orbit coupling.", "r²SCAN can give a metal moments that the real one lacks, so the layer's may be false, and so may the bands that it has with them.", "The shortest contact between the crystal's layers is S–S.", "The layer was relaxed with about 14 Å of vacuum between its images, keeping its symmetry, and wasn't tested for distortions or unstable vibrations. Its cell is converged to about 0.3% by its stress, with any steps made between relaxations in fixed cells.", "The space group and the ground state are the bulk crystal's, as are the sizes of the errors in the later notes, though their warnings about the method hold for the layer too."], "caution": "Some of these results are doubtful; see the notes after them.", "structure": {"free_layer": {"layer_group_in_its_standard_setting": "c2/m11", "cell": {"a": 3.482, "b": 9.326, "gamma": 100.76}, "columns": ["element", "x", "y", "height_Å", "moment_within_its_sphere_μB"], "atoms": [["Pt", 0.3332, 0.6664, -0.021, 0.03], ["Pt", 0.6668, 0.3336, 0.021, 0.03], ["Rh", 0.0, 0.0, 0.0, 0.33], ["S", 0.7768, 0.5536, -1.27, 0.04], ["S", 0.444, 0.8879, -1.244, 0.13], ["S", 0.1107, 0.2214, -1.237, 0.04], ["S", 0.8893, 0.7786, 1.237, 0.04], ["S", 0.556, 0.1121, 1.244, 0.13], ["S", 0.2232, 0.4464, 1.27, 0.04]], "relaxed_in": "r²SCAN+rVV10"}, "bulk_crystal": {"cell": {"a": 10.777, "b": 3.515, "c": 9.714, "beta": 112.18}, "sites": [["Pt", "4i", 0.3333, 0, 0.6675], ["Rh", "2a", 0, 0, 0], ["S", "4i", 0.0068, 0, 0.2458], ["S", "4i", 0.3268, 0, 0.4179], ["S", "4i", 0.3422, 0, 0.9155]], "relaxed_in": "r²SCAN+rVV10", "starting_structure": "a calculated one from the Alexandria database"}}, "values": {"exfoliation_energy_meV_per_Å2": 29.1, "exfoliation_energy_meV_per_atom": 104, "exfoliation_energy_from_a_better_stacking_meV_per_Å2": 39.8, "layer_band_gap_eV": 0.0, "layer_states_at_fermi_level_per_eV_per_atom": 0.6, "layer_gap_of_one_spin_eV": 1.97, "layer_work_function_eV": 6.46, "layer_magnetic_order": "ferromagnetic", "layer_net_moment_μB_per_formula_unit": 0.99, "layer_thickness_between_outermost_nuclei_Å": 2.54, "layer_strain_when_freed_percent": {"least": -0.9, "greatest": 0.0}, "layer_spacing_in_the_crystal_Å": 5.29, "shortest_contact_between_layers_Å": 3.46}, "ground_state": {"method": "r²SCAN+rVV10", "program": "dft", "energy_above_hull_meV_per_atom": 82, "magnetic_order": "none"}, "notes_on_the_results": {"notes": ["By an estimate from runs of rigid layers, the crystal would gain 10.7 meV/Å² by sliding its layers to another stacking.", "The layer is a half-metal, whose Fermi level lies in the gap of one spin.", "Unlike the crystal, the free layer has moments, from a start with parallel spins, which alone was tried."]}, "run_times": {"this_property": ["r²SCAN+rVV10 single point, 12 runs (9 atoms): from 13 s (96 k-points, spin-polarised, cell with vacuum) to 96 s (1,248 k-points) on 16 vCPUs, summing to 6.4 min.", "r²SCAN+rVV10 relaxation in a fixed cell, 4 runs (9 atoms, 96 k-points, spin-polarised, cell with vacuum): from 15 s (4 steps) to 39 s (5 steps) on 16 vCPUs, summing to 1.8 min.", "r²SCAN+rVV10 single point with band energies, 2 runs (9 atoms, 96 k-points, spin-polarised, cell with vacuum): 26 s (bands at 110 k-points) and 29 s (bands at 114 k-points) on 16 vCPUs (AMD EPYC).", "Together these used 2.4 vCPU-hours."]}}